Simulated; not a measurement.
{"formula": "Mn4InGeC2", "space_group": "P-6m2", "property": "orbital make-up of the electronic states", "method": {"name": "r²SCAN, with Löwdin's projections of the states", "program": "our DFT code", "known_error": "In our tests on 61 crystals, our DFT code and VASP agreed within 0.05 eV on a centre and 1 point on a share nine times in ten, but another choice of orbitals often changes a share by 10 to 60% of itself, and typically moves a centre by 0.1 eV, or by 0.3 for an early metal's d and 0.7 for a metal's p."}, "notes": ["Our DFT code projects the states on free atoms' orbitals, made orthogonal by Löwdin's method, and our own script averages over energy, so counts and shares are approximate.", "A shell's centre is the mean energy of the middle 80% of its filled states, over all its element's atoms, and its marks are the means around their 10% and 90% points. Its count includes its share of the bonds, so a formally empty shell has one too.", "Energies are from the Fermi level, and states are counted down to −12 eV, or −17 for In 5s, In 5p, Ge 4s, Ge 4p and C 2p. A shell may have gaps between its marks, so its centre is a mean and needn't be a level. Weight in a distant band can pull a mark far out, and the centre too.", "Densities of states are of both spins, and are converged to about 5%, except beside narrow peaks and in dips. Those at the Fermi level are averaged over about 0.1 eV, so beside a steep edge they take in its tail.", "The rest of the states lies in shells that aren't named, such as most elements' outer s, or in no orbital, as between the atoms. Most metals' empty p shells aren't projected on, so their neighbours' counts and shares take in part of that weight.", "These states are calculated without spin–orbit coupling, which would split In 5p.", "The remaining notes are on the crystal's structure and ground state.", "r²SCAN can give a metal moments that are too large, or that the real one lacks, and can choose the wrong order."], "caution": "The crystal's structure or ground state is in some doubt; see the notes after the results.", "values": {"filled_shells": {"Mn 3d": {"electrons_per_atom": 5.7, "centre_eV": -2.67, "lower_mark_eV": -5.4, "upper_mark_eV": -0.5}, "In 5s": {"electrons_per_atom": 1.1, "centre_eV": -6.14, "lower_mark_eV": -9.5, "upper_mark_eV": -2.3}, "In 5p": {"electrons_per_atom": 2.3, "centre_eV": -3.8, "lower_mark_eV": null, "upper_mark_eV": -1.0}, "Ge 4s": {"electrons_per_atom": 1.5, "centre_eV": -9.08, "lower_mark_eV": -11.6, "upper_mark_eV": -4.6}, "Ge 4p": {"electrons_per_atom": 2.9, "centre_eV": -3.8, "lower_mark_eV": null, "upper_mark_eV": -1.0}, "C 2p": {"electrons_per_atom": 3.5, "centre_eV": -4.75, "lower_mark_eV": -6.5, "upper_mark_eV": -1.9}}, "states_at_the_fermi_level_per_eV_per_atom": 0.29, "mean_states_per_eV_per_atom_in_ranges_from_the_fermi_level": {"−1.5 to 0 eV": 0.62, "−0.3 to 0 eV": 0.65, "0 to 0.3 eV": 0.22, "0 to 1.5 eV": 0.45}, "shares_at_the_fermi_level_percent": {"Mn 3d": 82, "C 2p": 5, "In 5p": 5, "Ge 4p": 4, "In 5s": 1, "the rest": 4}, "states_at_the_fermi_level_per_eV_per_atom_of_its_element": {"Mn 3d": 0.47, "In 5s": 0.028, "In 5p": 0.1, "Ge 4s": 0.008, "Ge 4p": 0.082, "C 2p": 0.056}}, "structure": {"cell": {"a": 3.014, "c": 12.339}, "sites": [["Mn", "2g", 0, 0, 0.3497], ["Mn", "2h", "1/3", "2/3", 0.1853], ["In", "1a", 0, 0, 0], ["Ge", "1d", "1/3", "2/3", 0.5], ["C", "2i", "2/3", "1/3", 0.2619]], "relaxed_in": "r²SCAN", "starting_structure": "a calculated one from the Open Quantum Materials Database"}, "ground_state": {"method": "r²SCAN", "program": "our DFT code", "energy_above_hull_meV_per_atom": 64, "magnetic_order": "antiferromagnetic", "kind_of_order_is_decided_in_this_method": false}, "notes_on_the_results": {"notes": ["Part of In 5p lies far down, among the s bands, which pull its lower mark down to −8.4 eV, so that isn't given as a value.", "Part of Ge 4p lies far down, among the s bands, which pull its lower mark down to −8.6 eV, so that isn't given as a value.", "Within 1.5 eV of the Fermi level the density of states, per eV and atom and averaged over about 0.1 eV, is highest (1.35) at +1.45 eV. Within 1.5 eV of the Fermi level it is lowest (0.14) at +0.65 eV.", "The remaining notes are on the crystal's structure and ground state.", "The magnetic order is undecided, since the lowest states are too close to rank with confidence."]}, "run_times": {"this_property": ["Our DFT code, r²SCAN single point with density of states (8 atoms, 588 k-points, 3,750-point k-mesh for the density of states, spin-polarised): 32 s on 16 vCPUs (AMD EPYC)."]}}